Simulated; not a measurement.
{"material": "Al0.67Sc0.33N with Si on 2.08% of the cation sites and C on 2.08% of the anion sites, stress-free", "series": ["Wurtzites with 1 Si on cation sites and 1 C on anion sites, in a cell of 48 formula units, stress-free: the host changes", "Al0.67Sc0.33N with 1 X on cation sites and 1 C on anion sites, in a cell of 48 formula units, stress-free: the element X changes", "Al0.67Sc0.33N with n Si on cation sites and n C on anion sites, in a cell of 48 formula units, stress-free: the number n changes"], "method": "Plane-wave PAW DFT in our DFT code, with static nuclei, in a neutral periodic cell of 48 formula units, Al31Sc16SiCN47. Structures were searched with the learned potential PET-MAD, which also proposed the steps, and relaxed on r²SCAN+rVV10's forces at the k-point (¼, ¼, ¼). Values in r²SCAN, PBEsol and LDA are each relaxed again in that functional, on its own lattice, and HSE06's are single points on the r²SCAN+rVV10 structures. Energies, gaps and charges are taken on four k-points that include Γ, after a search for lower electronic states, which also tries spin in the main method, and in the others if the gap is narrow. A gap is between the last filled and the first empty level there, a defect's included. The smooth cutoff is centred at 570 eV, or 510 eV in HSE06. The cell's size and c/a are free, and it keeps its hexagonal or cubic shape. The cations are in one fixed quasi-random arrangement. Coordinations are Hoppe's effective ones, with their weighted bond lengths. PET-MAD tried each compensating vacancy or guest anion on each site in turn, separately in each stress-free phase. The layered structure is the wurtzite's own cell, relaxed with each column's mean buckling held at zero, so it needn't be a minimum. Rock salt and zinc blende have a quasi-random arrangement of their own. Two cells' levels are lined up by the mean electrostatic potential at their N atoms. There is no vibrational, surface or interface energy.", "known_errors": ["The checks against measurements give mean differences, for r²SCAN+rVV10 unless another method is named. Our marks were set beforehand. A value's is in brackets, and changes between compositions or stresses have to be within 50% of their size, with 80% going the right way.", "The lattice constant a, against AlScN and GaScN films: 0.8% off on 13 values (mark 1%); the changes are 31% off; 9 of 9 go the right way. This met our marks.", "The ratio c/a, against AlScN, AlBN, GaScN and ZnMgO films: 0.9% off on 20 values (mark 1.5%); the changes are 33% off; 12 of 12 go the right way. This met our marks.", "The HSE06 gap, against AlScN, AlBN, AlYN and ZnMgO films: 12% off on 13 values (mark 10%); the changes are 39% off; 7 of 8 go the right way. This missed our marks.", "The dopant's share past which rock salt is lower than wurtzite, against where it first appears in films: 33% off on 4 values (mark 25%). This missed our marks. It's 49% against 35 to 40% in AlScN, 37% against 58% in ZnMgO, and 19% against 30% in AlCrN.", "Other dopants weren't checked, nor the effects of vacancies or strain.", "VASP's r²SCAN+rVV10 differs by 1% on 7 energies (of 339 meV per formula unit on average).", "In undoped crystals, on 33 energies (of 350 meV per formula unit on average), the differences from the RPA are 3% for r²SCAN+rVV10, 5% for r²SCAN, 9% for PBEsol, 6% for LDA and 4% for HSE06.", "A doped cell's stress-free phases are searched twice, the second time harder. So a lower form may remain.", "Another quasi-random arrangement of the dopants changed 36 energies between phases by 5% on average, and 27 meV per formula unit at most."], "energy_over_the_wurtzite_phase_meV_per_formula_unit": {"layered hexagonal (held flat)": {"r²SCAN+rVV10": 91.0, "r²SCAN": 101.4, "PBEsol": 55.0, "LDA": 46.0, "HSE06": 89.6, "methods_agree_on_the_sign": "yes"}, "rock salt": {"r²SCAN+rVV10": 128.8, "r²SCAN": 173.9, "PBEsol": 49.3, "LDA": 27.1, "HSE06": 135.5, "methods_agree_on_the_sign": "yes"}, "zinc blende": {"r²SCAN+rVV10": 100.3, "r²SCAN": 98.8, "PBEsol": 95.2, "LDA": 99.9, "HSE06": 103.3, "methods_agree_on_the_sign": "yes"}}, "lowest_of_these": {"r²SCAN+rVV10": "wurtzite", "r²SCAN": "wurtzite", "PBEsol": "wurtzite", "LDA": "wurtzite", "HSE06": "wurtzite"}, "changes": {"from": "AlN with Sc on 33.3% of the cation sites, stress-free", "the layered hexagonal (held flat) phase's energy over the wurtzite phase's, in meV per formula unit": {"r²SCAN+rVV10": 15.4, "r²SCAN": 15.1, "PBEsol": 14.3, "LDA": 15.0, "HSE06": 15.5, "methods_agree_on_the_sign": "yes"}, "the rock salt phase's energy over the wurtzite phase's, in meV per formula unit": {"r²SCAN+rVV10": 26.9, "r²SCAN": 26.5, "PBEsol": 22.9, "LDA": 23.8, "HSE06": 26.5, "methods_agree_on_the_sign": "yes"}, "the zinc blende phase's energy over the wurtzite phase's, in meV per formula unit": {"r²SCAN+rVV10": -3.3, "r²SCAN": -3.3, "PBEsol": -3.7, "LDA": -3.3, "HSE06": -3.6, "methods_agree_on_the_sign": "yes"}, "the wurtzite phase's gap, in eV": {"r²SCAN+rVV10": -0.82, "r²SCAN": -0.84, "PBEsol": -0.73, "LDA": -0.73, "HSE06": -0.9, "methods_agree_on_the_sign": "yes"}, "the wurtzite phase's last filled and first empty levels, in eV": {"HSE06": [0.76, -0.14]}}, "phases": {"wurtzite": {"search": "PET-MAD relaxed 91 starts, of which 91 kept this phase, and r²SCAN+rVV10 refined 16.", "r²SCAN+rVV10": {"a_A": 3.264, "c_A": 4.984, "c_over_a": 1.527, "mean_u": 0.3961, "least_and_most_buckling_of_a_column_A": [0.3, 0.67], "volume_per_cation_site_A3": 22.99, "by_element": {"Al": {"coordination": 4.0, "bond_A": 1.907, "bader_charge_e": 2.49}, "Sc": {"coordination": 4.0, "bond_A": 2.079, "bader_charge_e": 1.88}, "Si": {"coordination": 4.0, "bond_A": 1.798, "bader_charge_e": 3.07}, "N": {"coordination": 3.8, "bond_A": 1.941, "bader_charge_e": -2.29}, "C": {"coordination": 3.3, "bond_A": 1.966, "bader_charge_e": -2.62}}}, "r²SCAN": {"a_A": 3.266, "c_A": 5.002}, "PBEsol": {"a_A": 3.271, "c_A": 4.963}, "LDA": {"a_A": 3.248, "c_A": 4.908}, "gap_eV": {"r²SCAN+rVV10": 2.88, "r²SCAN": 2.91, "PBEsol": 2.46, "LDA": 2.41, "HSE06": 3.68}, "lowest_sites_found": [{"what": "C", "bonded_sites": ["Al", "Sc", "Sc", "Si"], "nearest_dopant_A": 2.0}]}, "layered hexagonal (held flat)": {"r²SCAN+rVV10": {"a_A": 3.422, "c_A": 4.301, "c_over_a": 1.257, "mean_u": 0.5, "least_and_most_buckling_of_a_column_A": [0.0, 0.0], "volume_per_cation_site_A3": 21.81, "by_element": {"Al": {"coordination": 4.5, "bond_A": 1.975, "bader_charge_e": 2.51}, "Sc": {"coordination": 4.8, "bond_A": 2.111, "bader_charge_e": 1.87}, "Si": {"coordination": 3.4, "bond_A": 1.81, "bader_charge_e": 2.99}, "N": {"coordination": 4.5, "bond_A": 2.008, "bader_charge_e": -2.3}, "C": {"coordination": 4.1, "bond_A": 2.002, "bader_charge_e": -2.61}}}, "r²SCAN": {"a_A": 3.427, "c_A": 4.309}, "PBEsol": {"a_A": 3.429, "c_A": 4.286}, "LDA": {"a_A": 3.402, "c_A": 4.245}, "gap_eV": {"r²SCAN+rVV10": 1.71, "r²SCAN": 1.74, "PBEsol": 1.31, "LDA": 1.23, "HSE06": 2.52}, "last_filled_and_first_empty_levels'_shifts_from_the_wurtzite_phase_eV": {"HSE06": [0.82, -0.34]}}, "rock salt": {"search": "PET-MAD relaxed 91 starts, of which 91 kept this phase, and r²SCAN+rVV10 refined 15.", "r²SCAN+rVV10": {"a_A": 4.214, "volume_per_cation_site_A3": 18.71, "by_element": {"Al": {"coordination": 5.8, "bond_A": 2.067, "bader_charge_e": 2.52}, "Sc": {"coordination": 5.9, "bond_A": 2.163, "bader_charge_e": 1.89}, "Si": {"coordination": 5.3, "bond_A": 1.969, "bader_charge_e": 2.98}, "N": {"coordination": 5.8, "bond_A": 2.093, "bader_charge_e": -2.31}, "C": {"coordination": 5.6, "bond_A": 2.074, "bader_charge_e": -2.76}}}, "r²SCAN": {"a_A": 4.221}, "PBEsol": {"a_A": 4.212}, "LDA": {"a_A": 4.177}, "gap_eV": {"r²SCAN+rVV10": 1.66, "r²SCAN": 1.69, "PBEsol": 1.18, "LDA": 1.11, "HSE06": 2.43}, "last_filled_and_first_empty_levels'_shifts_from_the_wurtzite_phase_eV": {"HSE06": [0.47, -0.77]}, "lowest_sites_found": [{"what": "C", "bonded_sites": ["Al", "Al", "Al", "Sc", "Sc", "Si"], "nearest_dopant_A": 2.1}]}, "zinc blende": {"search": "PET-MAD relaxed 91 starts, of which 91 kept this phase, and r²SCAN+rVV10 refined 6.", "r²SCAN+rVV10": {"a_A": 4.53, "volume_per_cation_site_A3": 23.25, "by_element": {"Al": {"coordination": 4.0, "bond_A": 1.913, "bader_charge_e": 2.48}, "Sc": {"coordination": 4.0, "bond_A": 2.073, "bader_charge_e": 1.87}, "Si": {"coordination": 4.0, "bond_A": 1.811, "bader_charge_e": 3.04}, "N": {"coordination": 3.8, "bond_A": 1.947, "bader_charge_e": -2.27}, "C": {"coordination": 3.8, "bond_A": 1.935, "bader_charge_e": -2.98}}}, "r²SCAN": {"a_A": 4.537}, "PBEsol": {"a_A": 4.532}, "LDA": {"a_A": 4.495}, "gap_eV": {"r²SCAN+rVV10": 2.6, "r²SCAN": 2.62, "PBEsol": 2.19, "LDA": 2.18, "HSE06": 3.25}, "last_filled_and_first_empty_levels'_shifts_from_the_wurtzite_phase_eV": {"HSE06": [-0.15, -0.58]}, "lowest_sites_found": [{"what": "C", "bonded_sites": ["Al", "Al", "Al", "Si"], "nearest_dopant_A": 2.0}]}}, "r²SCAN+rVV10_structure_of_the_wurtzite_phase": {"cell_A": [[9.792, 0.0, 0.0], [0.0, 11.307, 0.0], [0.0, 0.0, 9.968]], "fractional_positions": {"Al": "0.0001 0.0094 0.0014; 0.1648 0.2447 0.0021; 0.9975 0.1614 0.2527; 0.9941 0.0079 0.5055; 0.1522 0.2540 0.5022; 0.9943 0.1698 0.7533; 0.1607 0.4136 0.7547; 0.1584 0.9251 0.2575; 0.9889 0.4952 0.5089; 0.9960 0.6700 0.7443; 0.1595 0.9197 0.7487; 0.3322 0.1694 0.2620; 0.5059 0.4063 0.2600; 0.5102 0.2476 0.5005; 0.3389 0.4959 0.0066; 0.5033 0.7467 0.9974; 0.5108 0.9194 0.2586; 0.5139 0.7505 0.5074; 0.5059 0.9126 0.7471; 0.8331 0.2462 0.0002; 0.6710 0.1601 0.2585; 0.6746 0.9979 0.5052; 0.8319 0.2484 0.5054; 0.6744 0.1639 0.7483; 0.8304 0.4133 0.7515; 0.6596 0.4974 0.9986; 0.8403 0.9207 0.2595; 0.6750 0.5015 0.5067; 0.8280 0.7516 0.5059; 0.6737 0.6680 0.7529; 0.8396 0.9211 0.7474", "Sc": "0.1573 0.4144 0.2377; 0.9942 0.5002 0.9839; 0.1626 0.7540 0.0025; 0.1581 0.7543 0.4800; 0.3335 0.9982 0.0032; 0.5015 0.2522 0.0010; 0.3379 0.9995 0.4860; 0.3281 0.1651 0.7350; 0.5042 0.4171 0.7394; 0.3445 0.6685 0.2443; 0.3303 0.4929 0.4880; 0.3319 0.6693 0.7422; 0.6707 0.9991 0.9951; 0.8279 0.4123 0.2480; 0.8353 0.7555 0.9943; 0.6701 0.6665 0.2470", "Si": "0.9926 0.6717 0.2610", "N": "0.9976 0.0032 0.1939; 0.1642 0.2334 0.1940; 0.9929 0.1682 0.4441; 0.1419 0.4132 0.4441; 0.9989 0.0078 0.6945; 0.1458 0.2569 0.6921; 0.9989 0.1722 0.9446; 0.1775 0.4091 0.9542; 0.9870 0.5264 0.1933; 0.9756 0.6552 0.4417; 0.1499 0.9334 0.4453; 0.9963 0.5000 0.7058; 0.1513 0.7580 0.6971; 0.9987 0.6687 0.9295; 0.1544 0.9282 0.9401; 0.3380 0.0020 0.2245; 0.5033 0.2422 0.2136; 0.3298 0.1864 0.4568; 0.5200 0.4104 0.4534; 0.3344 0.9835 0.6982; 0.5154 0.2401 0.6908; 0.3244 0.1704 0.9433; 0.4979 0.4254 0.9453; 0.3458 0.4852 0.2053; 0.5099 0.7680 0.1854; 0.3504 0.6737 0.4584; 0.5225 0.9092 0.4475; 0.3168 0.4917 0.6941; 0.5184 0.7521 0.6958; 0.3417 0.6590 0.9624; 0.5014 0.9031 0.9354; 0.6735 0.9990 0.2065; 0.8335 0.2352 0.1914; 0.6718 0.1616 0.4494; 0.8303 0.4120 0.4572; 0.6717 0.9992 0.6983; 0.8330 0.2499 0.6956; 0.6768 0.1709 0.9366; 0.8161 0.4075 0.9452; 0.6523 0.4911 0.1889; 0.8505 0.7577 0.2067; 0.6705 0.6644 0.4545; 0.8375 0.9167 0.4517; 0.6831 0.5088 0.6951; 0.8339 0.7547 0.6986; 0.6608 0.6590 0.9463; 0.8492 0.9273 0.9355", "C": "0.1500 0.7519 0.2256"}}, "run_times": ["one phase's search with PET-MAD, and its r²SCAN+rVV10 relaxations in our DFT code, 6 runs (96 atoms): 285 to 1,391 s each on 8 vCPUs (AMD EPYC, AMD EPYC 9755, Intel Xeon).", "one route's r²SCAN+rVV10 relaxations and elastic bands in our DFT code, with starts and steps from PET-MAD (96 atoms): 764 s on 8 vCPUs (AMD EPYC 9755).", "r²SCAN+rVV10 single points in our DFT code, with a search for lower electronic states and Bader charges (96 atoms): 924 s on 8 vCPUs (AMD EPYC 9755).", "the phases, bands and saddle relaxed again in r²SCAN, in our DFT code, with steps from PET-MAD (96 atoms): 609 s on 8 vCPUs (AMD EPYC 9755).", "r²SCAN single points in our DFT code, with a search for lower electronic states (96 atoms): 289 s on 8 vCPUs (AMD EPYC 9755).", "the phases, bands and saddle relaxed again in PBEsol, in our DFT code, with steps from PET-MAD (96 atoms): 364 s on 8 vCPUs (AMD EPYC 9755).", "PBEsol single points in our DFT code, with a search for lower electronic states (96 atoms): 87 s on 8 vCPUs (AMD EPYC 9755).", "the phases, bands and saddle relaxed again in LDA, in our DFT code, with steps from PET-MAD (96 atoms): 426 s on 8 vCPUs (AMD EPYC 9755).", "LDA single points in our DFT code, with a search for lower electronic states (96 atoms): 95 s on 8 vCPUs (AMD EPYC 9755).", "HSE06 single points in our DFT code, with a search for lower electronic states (96 atoms): 36 s on one H100."]}